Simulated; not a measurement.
{"formula": "Pr3CBr5", "space_group": "P-1", "property": "pair of antisites", "of": {"defect": "Br and C on each other's sites", "ends_as": "another defect, in which an exchanged atom lies far from the site that it was given", "charge": 0}, "method": {"name": "r²SCAN+rVV10 supercell, relaxed in a fixed cell", "program": "our DFT code", "known_error": "It wasn't checked against measurement; in our tests larger cells changed it by up to 0.52 eV, and may change it by more where the two atoms aren't neighbours or leave their sites."}, "notes": ["Two nearby atoms of unlike elements, from among Br and C, were exchanged in a supercell of 72 atoms that repeats every 12.6 Å, and all atoms were relaxed in the fixed cell.", "Only the neutral defect was calculated, though in a crystal with a gap a charged one may cost less.", "An element's sites are numbered in the order in which the structure lists them.", "The remaining notes are on the crystal's structure and ground state.", "Pr is calculated as trivalent, with its 4f electrons held in the core, so their moment and levels are left out. Its PAW file is pslibrary's, regenerated with an added f projector that was set by agreement with VASP."], "caution": "Some of these results are doubtful; see the notes after them.", "values": {"energy_to_exchange_two_nearby_atoms_eV": 4.15}, "structure": {"cell": {"a": 7.6, "b": 9.065, "c": 9.129, "alpha": 108.37, "beta": 97.8, "gamma": 106.31}, "sites": [["Pr", "2i", 0.0243, 0.2129, 0.4151], ["Pr", "2i", 0.1121, 0.5416, 0.2637], ["Pr", "2i", 0.4003, 0.6598, 0.7061], ["C", "2i", 0.0932, 0.5347, 0.5464], ["Br", "2i", 0.0963, 0.8746, 0.3184], ["Br", "2i", 0.1668, 0.2202, 0.1296], ["Br", "2i", 0.2639, 0.5858, 0.9709], ["Br", "2i", 0.3623, 0.9829, 0.7865], ["Br", "2i", 0.4534, 0.3156, 0.5879]], "relaxed_in": "r²SCAN+rVV10", "starting_structure": "a calculated one from the Materials Project"}, "ground_state": {"method": "r²SCAN+rVV10", "program": "our DFT code", "energy_above_hull_meV_per_atom": 0, "magnetic_order_without_4f_moments": "none"}, "notes_on_the_results": {"notes": ["The cheapest pair that stays exchanged is Br5–C (3.84 Å), whose exchange takes 4.15 eV.", "The exchanged C ends 0.9 Å and the exchanged Br ends 2.1 Å from the site that it was given, so the energy is that of what the swap turns into, and not of a plain pair of antisites. The distances that shorten by 0.4 Å or more, to under 3.6 Å, are 2 C–Pr from 3.10 to 2.29 Å, 2 C–Pr from 3.14 to 2.51 Å, 1 Br–Pr from 5.18 to 3.03 Å, 1 Br–Pr from 4.86 to 3.12 Å, 1 Br–Pr from 6.47 to 3.23 Å, 1 Br–Pr from 4.87 to 3.28 Å and 6 more, which may include new bonds. In all, 3 Pr, 2 C and 4 Br move by 0.6 to 3.2 Å.", "The crystal's gap in r²SCAN+rVV10 is 0.56 eV, and the swap leaves no level deep in it, and no free electrons or holes. Its filled levels lie up to about 0.1 eV above the valence band.", "A learned potential (PET-OMat) gave DFT its first guesses, and found no other low minimum by pushing the atoms around this pair, leaving aside any in which it goes back. Also relaxed: Br3–C (3.75 Å) from its first guess, 0.77 eV higher; Br3–C (3.75 Å) from a pushed guess, 1.07 eV higher; Br2–C (4.18 Å), 1.26 eV higher; Br1–C (4.22 Å), 1.68 eV higher; Br4–C (4.72 Å), 1.94 eV higher. Br4–C (3.74 Å) doesn't count, since on relaxing one of the two atoms goes back to its own site. But the exchange of Br4–C (3.74 Å) then leaves another defect, with an atom of Br 1.8 Å from the nearest Br site. That takes only about 3.6 eV, on the relaxation's k-points and with no further check, so the crystal may disorder more easily than its swap suggests. Br4–C (4.72 Å), which is much dearer, fails a check, so its own energy is unsure. Of the 44 atoms over 5.2 Å away, it moves 1 by more than the 0.5 Å that is allowed. The largest such move is Br's 0.61 Å, so the supercell may be too small for it, or the crystal unstable. A further pair was relaxed only with that potential, which can't rule out Br1–C (4.21 Å). The relaxation kept any symmetry that the pair has, which may be all that stops its atoms from going back.", "The remaining notes are on the crystal's structure and ground state.", "Learned potentials relaxed some other structures of this formula and put them higher, and DFT didn't calculate them, so one may still be lower.", "At its size, the gap in r²SCAN+rVV10 is typically 20 to 40% too narrow, by our tests, and can be under half the real one."]}, "run_times": {"this_property": ["The learned potential PET-OMat, relaxations of a supercell with an antisite pair, 2 runs (72 atoms): 1.7 min (1 defect position) and 2.4 min (6 defect positions) on 16 vCPUs (AMD EPYC).", "Our DFT code, r²SCAN+rVV10 relaxation in a fixed cell, 12 runs (72 atoms, 8 k-points): from 71 s (6 steps) to 5.2 min (31 steps) on 16 vCPUs, summing to 30 min.", "Our DFT code, r²SCAN+rVV10 single point, 20 runs: from 12 s (18 atoms, 32 k-points) to 3.4 min (72 atoms, 8 k-points, spin-polarised) on 16 vCPUs, summing to 30 min.", "Together these used 17 vCPU-hours.", "Its runs, timed or not, include those on the perfect crystal."]}}